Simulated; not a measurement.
{"formula": "CuMgInTe3", "space_group": "Cm", "property": "Bader charges", "method": {"name": "r²SCAN+rVV10, with Bader's analysis of the density", "program": "our DFT code", "known_error": "In our tests on over 100 crystals, our DFT code's and VASP's mean charges of an element differed by 0.01 e in the median, and by about 0.3 e at most, in perchlorates, where our DFT code's match a calculation with all the electrons."}, "notes": ["Sites are numbered by element in the order of the structure's list, and are given only where an element's atoms differ by 0.05 e or more.", "A Bader charge is not an oxidation state: in a salt it's usually smaller, and in an alloy it also counts how the atoms share the space.", "Our own script averages the atoms' charges, and gives any maximum of the density on a bond between two like atoms of a non-metal or metalloid to those atoms.", "The values leave out spin–orbit coupling.", "The remaining notes are on the crystal's structure and ground state.", "r²SCAN+rVV10 puts Cu's and Ag's filled d levels too high, so such a compound's gap is typically 0.6 to 1.1 eV too narrow, and can close.", "With spin–orbit coupling a gap in r²SCAN+rVV10 is usually too narrow, so it needn't be nearer the real one than the gap without."], "values": {"mean_charges_e": {"Cu": 0.23, "Mg": 1.59, "In": 0.81, "Te": -0.88}, "charges_of_unlike_sites_e": {"Te1": -0.79, "Te2": -0.78, "Te3": -1.06}, "mean_basin_volumes_Å3": {"Cu": 17.4, "Mg": 7.7, "In": 24.6, "Te": 45.5}}, "structure": {"cell": {"a": 14.748, "b": 4.443, "c": 6.277, "beta": 115.18}, "sites": [["Cu", "2a", 0, 0, 0], ["Mg", "2a", 0.3384, 0, 0.3245], ["In", "2a", 0.6631, 0, 0.6373], ["Te", "2a", 0.1572, 0, 0.9131], ["Te", "2a", 0.4985, 0, 0.2042], ["Te", "2a", 0.8448, 0, 0.5957]], "relaxed_in": "r²SCAN+rVV10", "starting_structure": "a calculated one, made by putting other elements into a structure from the Materials Project or the Crystallography Open Database and relaxing it with the learned potential PET-OMat"}, "ground_state": {"method": "r²SCAN+rVV10", "program": "our DFT code", "energy_above_hull_meV_per_atom": 27, "magnetic_order": "none"}, "run_times": {"this_property": ["Our DFT code, r²SCAN+rVV10 single point with Bader charges (6 atoms, 192 k-points): 29 s on 4 vCPUs (AMD EPYC)."]}}